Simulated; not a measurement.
{"formula": "Lu3B5O12", "space_group": "Pmna", "property": "point defect", "of": {"defect": "interstitial Lu"}, "method": {"name": "r²SCAN supercell at one k-point, searched from several starting structures in PBEsol, relaxed in VASP, given its energies by single points in our DFT code, corrected for its size, and set against HSE06's band edges", "program": "VASP 6.6.1 for the supercells' structures, with our DFT code for their energies, our DFT code for the band edges and the permittivity, our DFT code for the search for higher spins, and pydefect 0.10.1 for the correction", "known_error": "This sort of defect wasn't checked systematically, but donors' levels deeper than 0.1 eV were 0.4 eV from measured ones on average, and anion vacancies' 0.6 eV; formation energies were 0.5 eV off for Schottky and Frenkel pairs, nearly all in halides, and a like calculation of neutral oxygen vacancies was 0.8 eV off. All those tests but the oxygen vacancies' had VASP's energies for the supercells, and not our DFT code's. For those energies the cells weren't relaxed again in our DFT code, which would usually change the energies only slightly. A capture's relaxation and emission peak are more sensitive to that."}, "notes": ["Charges from +3 to −3 were calculated, in a supercell of 160 atoms whose images lie 9.1 Å apart. There, at one mean-value k-point, away from Γ, VASP relaxed 21 defect structures with PBEsol, and then, with r²SCAN, the best at each charge that the defect held. A relaxation stops, often at its first step in the second functional, once it is predicted to gain under 4 meV more in the first or 8 meV in the second, and that gain is counted. One that runs out of steps may have up to 50 meV left. The size correction (after Kumagai and Oba) uses a static permittivity of 9.6 to 10.1 by axis.", "The remaining notes are on the crystal's structure and ground state.", "The measured crystal that matches it was made under high pressure, and may be only metastable at normal pressure.", "The gap in r²SCAN is typically 20 to 30% too narrow, by our tests."], "caution": "Some of these results are doubtful; see the notes after them.", "values": {"host_band_gap_eV": 7.17, "stable_charges": [3, 2, 1, 0, -1, -2], "transition_levels": [{"charges": "+3/+2", "above_valence_band_eV": 4.74, "below_conduction_band_eV": 2.43}, {"charges": "+2/+1", "above_valence_band_eV": 5.3, "below_conduction_band_eV": 1.87}, {"charges": "+1/0", "above_valence_band_eV": null, "below_conduction_band_eV": null}, {"charges": "0/-1", "above_valence_band_eV": 6.8, "below_conduction_band_eV": 0.37}, {"charges": "-1/-2", "above_valence_band_eV": 7.11, "below_conduction_band_eV": 0.06}], "formation_energy_with_fermi_level_at_valence_band_top_eV": {"+3": -6.27, "+2": -1.53, "+1": 3.77, "0": null, "-1": 16.38, "-2": 23.49, "-3": 31.11}, "formation_energy_with_fermi_level_in_mid_gap_eV": 4.49, "growth_for_these_energies": {"favours_the_defect": "most", "chemical_potentials_from_elements_at_0_K_eV": {"Lu": -3.86}, "in_equilibrium_with": ["solid LuBO₃ (structure by analogy)", "solid B₆O from the Materials Project"]}, "opposite_growth": {"chemical_potentials_from_elements_at_0_K_eV": {"Lu": -8.54}, "in_equilibrium_with": ["O₂ gas at 1000 K and 1 bar", "solid LuB₃O₆ from the Materials Project"], "adds_to_formation_energy_eV": 4.67}, "unpaired_electrons": {"+3": 0, "+2": 1, "+1": 0, "0": null, "-1": 2, "-2": 1}, "capture_of_a_carrier": {"charge_before": 2, "captures": "hole", "zero_phonon_line_eV": 4.74, "relaxation_energy_eV": 1.03, "mean_phonon_energy_meV": 76, "huang_rhys_factor": 13.5, "classical_barrier_to_nonradiative_capture_eV": 3.35, "emission_peak_if_radiative_eV": 3.71, "emission_width_at_300_K_eV": 0.69}}, "structure": {"cell": {"a": 12.728, "b": 4.573, "c": 12.424}, "sites": [["Lu", "4e", 0.1322, 0, 0], ["Lu", "8i", 0.1354, 0.0028, 0.3064], ["B", "4f", 0.3384, 0.5, 0], ["B", "4h", 0, 0.4575, 0.3736], ["B", "4h", 0, 0.4628, 0.1492], ["B", "8i", 0.2019, 0.4677, 0.8491], ["O", "4g", 0.25, 0.66, 0.25], ["O", "4h", 0, 0.2394, 0.6398], ["O", "4h", 0, 0.242, 0.0697], ["O", "4h", 0, 0.3043, 0.2613], ["O", "8i", 0.0949, 0.3396, 0.855], ["O", "8i", 0.0959, 0.335, 0.4257], ["O", "8i", 0.2041, 0.2215, 0.1517], ["O", "8i", 0.2331, 0.3087, 0.5644]], "relaxed_in": "r²SCAN", "starting_structure": "a measured one from the Crystallography Open Database"}, "ground_state": {"method": "r²SCAN", "program": "our DFT code", "energy_above_hull_meV_per_atom": 0, "magnetic_order": "none"}, "notes_on_the_results": {"notes": ["Aligned by the mean electrostatic potential, HSE06's valence-band top lies 0.87 eV below r²SCAN's, and its conduction-band bottom 0.42 eV above r²SCAN's, whose gap is 5.88 eV with the supercell's settings. Unless it is said below, a deep level stays put while those edges move, so its depth changes by that edge's shift.", "The formation energies and levels are from single points in our DFT code with r²SCAN, at the same k-point, on the structures that VASP relaxed: the perfect cell's and the defect's at charges of +3, +2, +1, 0, −1, −2 and −3. The elements' energies are our DFT code's too, as the chemical potentials are. The structures, the spins, the orbitals that decide which states count and the relaxation that follows a capture are VASP's. So are r²SCAN's own gap and band edges above, and the energy by which the perfect crystal traps a carrier, which therefore compares only roughly with the energies here.", "At a charge of +3, it has 6 O at 2.10 to 2.17 Å. At a charge of +2, with one unpaired electron and 59% of the atoms' spin on one Lu, it has 6 O at 2.14 to 2.23 Å. At a charge of +1, it has 6 O at 2.04 to 2.23 Å, and one B atom has moved 0.9 Å away from it. At a charge of 0, with one unpaired electron and 80% of the atoms' spin on two Lu, it has 6 O at 2.07 to 2.27 Å, and one B atom has moved 0.9 Å away from it. At a charge of −1, with two unpaired electrons and 49% of the atoms' spin on one Lu, it has 6 O at 2.24 to 2.29 Å.", "From its element at 0 K, whatever else that would form, it costs 3.86 eV less.", "Where a closed shell's last filled and first empty orbitals lay close in energy and were at least partly localised, our DFT code relaxed it in r²SCAN both without spin and as a triplet. For the charge of −3, where they lay 0.18 eV apart, the triplet puts an electron into the conduction band, and so isn't counted as a state of the defect; its total energy is 0.03 eV lower than the closed shell's. With the true, wider gap the defect might hold such a triplet, so the spin at −3 is unsure in r²SCAN. No state with opposed spins and no net moment was sought.", "At a charge of +2 the defect can capture a hole from the valence-band top, which frees 4.74 eV. The atoms then move, by 3.2 amu^½ Å in mass-weighted distance, and give 1.03 eV to phonons, so the emission peaks at 3.71 eV. Of that relaxation, 0.31 eV is the correction for the cell's size, mostly for the ions' polarisation beyond it. The motion and its forces are only those within the cell. By the forces that set off that motion, the phonons' mean energy is 76 meV, and so the Huang–Rhys factor is 14. That makes the band 0.66 eV wide at half its height in the cold, and 0.69 eV at 300 K. The two states' parabolas cross 3.4 eV up, which is the classical barrier to capture without light. Any error in HSE06's gap passes into these energies. Stiff modes rule the phonons' mean energy, so the Huang–Rhys factor is a lower bound. The hole is taken from its band's edge, though by this method it first traps itself in this crystal, by 0.96 eV, which would lower the zero-phonon line by as much. In our tests in GaN, this method's emission peaks were 0.15 to 0.9 eV too low.", "That near the conduction-band bottom, and at so high a charge, (−1/−2) may not lie in the gap at all, given the error of the correction for the cell's size.", "O₂ is taken as no richer than at 1000 K and 1 bar, and all else is at 0 K. With the Fermi level near enough to the valence-band top its energy is below zero, so it would form until it had pushed the Fermi level back.", "At a charge of −3, where it isn't stable, the last carriers may be the band's own, which only so small a cell holds near the defect. The size correction reaches 1.8 eV, so the energy at a charge of +3 is less sure. The level (0/−1) lies inside r²SCAN's own conduction band, and would leave the gap if it moved with that edge to HSE06's. The level (−1/−2) lies inside r²SCAN's own conduction band, and would leave the gap if it moved with that edge to HSE06's. By this method, the last electron at a charge of −1 and −2 is bound hardly more deeply, if at all, than one that traps itself in the perfect crystal, which gains 0.30 eV with its self-interaction avoided. So it may belong or pass to the host, and those charges may not be stable. Its structure at a charge of −2 isn't described here, and may differ by bonds that are broken or made. Each charge's spin was chosen at a k-point that splits degenerate levels, and in PBEsol unless another came close there or a triplet was run as above, so a higher one may be the true one. Only its likeliest places were calculated, so a lower one may have been missed. Only the nearest neighbours are listed, so longer bonds may be left out. HSE06 often makes so wide a gap too narrow, by a few tenths of an eV or, in the widest, by over 2 eV, so levels may lie further from one edge or both than is given, and one just inside the true gap may be missed. The edges' error also passes into the formation energies of charged states, and of those with a shallow or localised carrier.", "At some charges this defect may be lower with a carrier that traps itself beside it, since such a trap wasn't sought at every charge. So the values that this is likeliest to change aren't given, and the others are for the structures that were found."]}, "run_times": {"this_property": ["Our DFT code, r²SCAN single point (80 atoms, 12 k-points): 9 s on 16 vCPUs (AMD EPYC).", "Our DFT code, HSE06 single point with band energies (80 atoms, 8 k-points, bands at 2 k-points): 5.3 min on 32 vCPUs (Intel Xeon).", "Our DFT code, r²SCAN single point with band energies (80 atoms, 32 k-points, bands at 4 k-points): 22 s on 16 vCPUs (AMD EPYC).", "Our DFT code, r²SCAN DFPT Γ-point phonons, permittivity and Born charges with their ground state (80 atoms, 12 k-points, further k-points of its own for the field's response): 4.2 min on 16 vCPUs (AMD EPYC).", "pydefect, finite-size charge corrections, 27 runs: 2 to 6 s each on 4 vCPUs, summing to 79 s.", "Our DFT code, r²SCAN relaxation of a supercell's atoms, to compare its spins (161 atoms, 1 k-point, 3 steps): 5.0 min on 4 vCPUs (Intel Xeon).", "Our DFT code, r²SCAN relaxation of a supercell's atoms, to compare its spins (161 atoms, 1 k-point, spin-polarised, 4 steps): 11 min on 16 vCPUs (Intel Xeon).", "Our DFT code, r²SCAN single point, 8 runs (1 k-point): from 66 s (161 atoms, charged cell) to 15 min (161 atoms, spin-polarised, charged cell) on 4 vCPUs (Intel Xeon), summing to 39 min.", "Its runs, timed or not, include those on the perfect crystal, and any on an element, but not those behind its hull of competing phases."]}}